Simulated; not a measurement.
{"formula": "Li2NpMoO6", "space_group": "R3", "property": "refractive index and optical absorption", "method": {"name": "r²SCAN by independent particles, moved to HSE06's gap, without excitons, local fields, phonons or spin–orbit coupling", "program": "dft", "known_error": "We have no test on magnets, and in our tests on 54 other crystals with direct gaps over 1.2 eV, it missed the refractive index measured below the gap by 3% on average."}, "notes": ["Spin–orbit coupling, which is left out, splits a partly filled f shell, and may change the gap and this spectrum markedly.", "The onsets share the error of HSE06's gap. We have no test on such magnets, and in our tests on four magnetic dioxides of actinides HSE06 missed the measured gap by 0.3 eV on average.", "The remaining notes are on the crystal's structure and ground state.", "A partly filled 5f shell has several states in r²SCAN, and a calculation can end in one that is up to 0.1 eV per atom above the lowest, with another gap and another ranking of the magnetic orders.", "The ground state's moments on neptunium are the spins alone, without the orbital moments that spin–orbit coupling brings. The real moments on neptunium, and their order, may be quite different, or they may vanish.", "r²SCAN puts the filled 5f levels of neptunium too high and the empty ones too low, so the real gap may be much wider than r²SCAN's, as it was by 1.5 to 2 eV in our tests of three dioxides.", "With spin–orbit coupling a gap in r²SCAN is usually too narrow, so it needn't be nearer the real one than the gap without.", "r²SCAN can choose the wrong magnetic order, or give one to a crystal that really has none."], "caution": "Some of these results are doubtful; see the notes after them.", "structure": {"cell": {"a": 5.264, "c": 14.245}, "sites": [["Li", "3a", 0, 0, 0], ["Li", "3a", 0, 0, 0.4874], ["Np", "3a", 0, 0, 0.7103], ["Mo", "3a", 0, 0, 0.2063], ["O", "9b", 0.0213, 0.7064, 0.2725], ["O", "9b", 0.0428, 0.381, 0.782]], "relaxed_in": "r²SCAN", "starting_structure": "a calculated one from the Alexandria database"}, "values": {"refractive_index_at_long_wavelengths": 2.39, "electronic_permittivity": 5.71, "refractive_index_at_589_nm": 2.68, "refractive_index_at_589_nm_by_polarisation": {"across c": 2.66, "along c": 2.71}, "birefringence_at_long_wavelengths": 0.036, "birefringence_at_589_nm": 0.077, "abbe_number": null, "onset_of_direct_absorption_at_1_per_μm_eV": 2.42, "onset_above_band_gap_eV": 0.01, "onset_of_direct_absorption_at_10_per_μm_eV": 2.52, "direct_absorption_at_589_nm_per_μm": 0, "efficiency_of_an_ideal_solar_cell_0.5_μm_thick_by_direct_absorption_percent": 13.5}, "ground_state": {"method": "r²SCAN", "program": "dft", "energy_above_hull_meV_per_atom": 145, "magnetic_order": "antiferromagnetic"}, "notes_on_the_results": {"notes": ["Every transition is moved up by 1.48 eV, which makes the least direct gap 2.42 eV, as in HSE06. That is also its band gap, to within 0.02 eV.", "The transition across r²SCAN's least direct gap is weak: its Kane energy 2|p|²/m is 0.04 eV, as a mean over polarisations (0.04 across c and 0.03 along c). The first transition at that point whose mean Kane energy is 1 eV or more lies 2.90 eV higher.", "The polarisations' onsets lie close together: their spread, from where one reaches 1 per μm to where all do, is 0.03 eV.", "Up to 9 eV, the mean ε₂, smoothed by 0.1 eV, has peaks of 5.3 at 2.8 eV, 0.71 at 4.0 eV and 8.4 at 5.4 eV.", "The mean index rises by 0.6776 from 656 to 486 nm, for an Abbe number of 2.5, which doesn't count, since the crystal absorbs at or near those wavelengths.", "Sunlight (AM1.5G) offers 7.4 mA/cm² above the band gap of 2.41 eV, of which a film 500 nm thick on a mirror, with no reflection at its front, absorbs 7.0. With only the radiative loss of a perfect absorber with that gap, a film's efficiency would be 13.5%. That is as uncertain as the absorption near the edge.", "The shift exceeds the gap that it corrects, so the strength of the absorption near the edge is uncertain. Where that absorption is strong, the index is uncertain too, even at long wavelengths. In a magnet one shift for all transitions is crude, and those within an ion's own shell, which colour many such crystals, are missing. With Np, spin–orbit coupling could lower the edge by anything from almost nothing to about 1.2 eV, and no value from this spectrum is corrected for that. If p, d or f levels of Np form a band edge, spin–orbit coupling mixes them, which can brighten a weak or forbidden transition, though not one that parity forbids. r²SCAN misplaces the f levels of Np, so the transitions from or to them are unreliable.", "The order of its spins splits polarisations that the given structure makes alike, so the spread of the onsets is unsure, and the birefringence may owe something to that order."]}, "run_times": {"this_property": ["HSE06 single point with band energies, with its SCF unconverged, 2 runs (20 atoms, 32 k-points, bands at 1 k-point, spin-polarised): 82 s to 2.5 min each on 16 vCPUs (Intel Xeon).", "PBEsol+U single point, 2 runs (20 atoms, 12 k-points, spin-polarised): 50 s to 2.2 min each on 4 vCPUs (Intel Xeon).", "PBEsol+U single point (20 atoms, 12 k-points, spin-polarised): 28 s on 16 vCPUs (Intel Xeon).", "PBEsol+U search for the lowest filling of the orbitals (20 atoms, 12 k-points, spin-polarised, light settings): 6.5 min on 4 vCPUs (Intel Xeon).", "HSE06 single point with band energies (20 atoms, 32 k-points, bands at 1 k-point, spin-polarised): 6.1 min on 16 vCPUs (Intel Xeon).", "r²SCAN single point with independent-particle optics, 2 runs (20 atoms, 168 k-points, spin-polarised): 4.8 min (1 k-point for the optics, 60 empty bands) and 22 min (87 empty bands, k·p interpolation between the k-points) on 16 vCPUs (Intel Xeon).", "Together these used 11 vCPU-hours."]}}